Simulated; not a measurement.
{"property": "formation energy and charge levels of a defect in a 2D semiconductor or insulator", "host": "monolayer h-BN (honeycomb)", "formula": "BN", "defect": "Ca on a site of B", "symbol": "Ca_B", "series": ["Atoms on a site of B, in monolayer h-BN, with what is put in changing", "Monolayers with Ca on the site of a cation, with the host changing"], "method": "Plane-wave PAW DFT in our DFT code, on a free-standing monolayer that repeats only in its plane, with no symmetry and no vibrations. r²SCAN+rVV10 made 57 rough relaxations in a cell of 50 sites at one k-point, from different sites, remade bonds, random moves and net spins, and from the lowest neutral shapes among 120 relaxations in a learned potential. The search had no starts from the learned potential PET-MAD. In 3,051 other cases its starts gave a neutral form over 0.1 eV (4% of a typical gap) below the other first starts' in 1.0%, and such a form of another defect in 2.4%. That test covered only neutral states. r²SCAN+rVV10 relaxed the lowest few at each charge in the main cell of 162 sites at Γ, and HSE06, which has no dispersion here, relaxed the lowest few of those, and each charge's shape at the next. r²SCAN+rVV10 also tried HSE06's lowest. rev-vdW-DF2 relaxed only r²SCAN+rVV10's lowest, or failing that HSE06's. Each of these three functionals has its own lattice, which is held. Forces were brought under 0.025 eV/Å. The charges from −2 to +2 were tried. The screened hybrid is a single point on HSE06's structure. It is r²SCAN with a share of exact exchange that follows the sheet's calculated screening, from 18% at short range to 100% at long range. Spin–orbit coupling is only in the values that name it, which are single points with any moment along the normal. Each listed charge's lowest state in the main cell was tested by our DFT code's search for lower electronic states. A charged cell is corrected to a lone defect by our own form of the dielectric-slab correction (after Komsa and others, Phys. Rev. X 4, 031044), with r²SCAN+rVV10's static polarisabilities and the far atoms' potentials.", "lab_check_and_known_error": "This kind missed its lab check for levels, sites and ionisation energies, and passed it for the type of doping. The levels were measured by tunnelling in Mo and W dichalcogenides on substrates, while these sheets are free, and are themselves uncertain by 0.1 to 0.35 eV. With spin–orbit shifts added, HSE06's one-electron levels missed 21 measured depths by 0.30 eV on average (14% of the gap, against a mark of 10%), mostly by being shallower, and ordered 87% of clearly different pairs rightly. Its charge transition levels missed 12 by 0.29 eV (15%), the screened hybrid's by 0.27 (14%), and both ordered only 55% rightly. HSE06 had the measured type of doping in 24 of 26 cases, and the site, shape or spin in 10 of 14, some of them measured on thicker crystals, and two hosts' ionisation energies missed by 3% on average. Before doubtful measurements were set aside those were 25 of 29, 10 of 15 and, for three hosts, 6%. No formation energy was checked against a measurement. In r²SCAN+rVV10, and mostly in Mo and W dichalcogenides, a cell about twice as large moved formation energies and levels by 0.02 eV on average (under 1% of the mean energy or gap), though a shallow carrier's can move by 0.2. In that functional VASP repeated 49 formation energies to 0.02 eV on average (0.7% of their mean size), and 99 levels to under 0.01 eV (0.3% of the gap). In 59 cases from across this kind, a search with three times the starts found an HSE06 state that was over 0.1 eV lower (4% of a typical gap) at 10 of 195 charges, by up to 0.85 eV, though at none in a Mo or W dichalcogenide.", "definitions": "A defect counts as named while its guests stay near their sites and no other atom leaves its own by most of a bond. Other defects of the same atoms, such as swaps, weren't searched in full. Charge transition levels are thermodynamic, between the lowest shapes and spins found at each charge, and include the weakly screened energy of charging a sheet in vacuum. Of the band gaps, only the screened hybrid's and G₀W₀'s have that energy too, so a level just beyond another method's edge (a negative depth) can be inside a free sheet's gap. The screened hybrid's depths can be a few tenths of an eV too large, as its gap is mostly wider than G₀W₀'s and lacks spin–orbit coupling. A substrate or a dielectric would narrow the gap, and make donors and acceptors shallower. A carrier spreads over the cell if its mean weight on the outer half of the atoms is over 60% of that on all. A charge that is only such a carrier isn't counted, and a method that doesn't hold a charge has no value for its levels. A defect that is positive at mid-gap acts as a donor, and one that is negative as an acceptor, while a neutral one may still be a deep trap. There two charges are given where a level lies within 0.1 eV, and a neutral defect's spread carrier counts as given up. The screening length is 2π times the in-plane polarisability. One-electron levels are Kohn–Sham eigenvalues above that method's valence band, aligned by the far atoms with no charge correction. They're among the ten bands on either side of the last filled one, less those that spread over the cell. Without spin or spin–orbit coupling each holds two electrons. HSE06's solid reservoirs have r²SCAN+rVV10's cells, which are scaled to its own minimum unless they hold layers, chains or molecules. In a limit that is rich in one of the host's elements, the monolayer sets the other's, and no further compound is considered. A method in which the monolayer is unstable against its elements has no such limits. Heights count from the bent sheet, and nearest atoms are in Å from the defect's middle, with z along the normal. Moments are Hirshfeld's. A small v is a vacancy.", "notes": ["The bottom of this sheet's conduction band is a weakly bound state near the vacuum level, so depths from it are less sure.", "Ca_B(+1) bends or strains the whole cell, so its energy depends on the cell's size.", "Ca_B(-1) bends or strains the whole cell, so its energy depends on the cell's size.", "At the charge +2, HSE06 didn't hold a further hole at the defect.", "In HSE06 the level to the charge -2 lies well inside the conduction band, and isn't listed."], "host_values": {"lattice_constants_Å": {"HSE06": [2.495], "r²SCAN+rVV10": [2.499], "rev-vdW-DF2": [2.509]}, "bonds_in_HSE06_Å": {"B–N": [1.44]}, "band_gap_eV": {"HSE06": 5.67, "screened hybrid": 7.72, "r²SCAN+rVV10": 5.21, "rev-vdW-DF2": 4.36, "r²SCAN+rVV10 with spin–orbit coupling": 5.21, "G₀W₀ from r²SCAN, on HSE06's structure": 7.34}, "valence_band_from_the_vacuum_eV": {"HSE06": -6.57, "screened hybrid": -7.85, "r²SCAN+rVV10": -6.04, "rev-vdW-DF2": -5.97, "r²SCAN+rVV10 with spin–orbit coupling": -6.04}, "static_screening_length_in_r²SCAN+rVV10_Å": 8.6, "formation_energy_eV_per_formula_unit": {"HSE06": -2.67, "r²SCAN+rVV10": -2.69, "rev-vdW-DF2": -2.55}}, "formation_energy_when_neutral_eV": {"caution": "Some of these results are doubtful; see the notes after them.", "from fcc Ca and α-B": {"HSE06": 5.46, "r²SCAN+rVV10": 4.92, "rev-vdW-DF2": 4.7}, "on the two limits": "They are lower bounds, since a guest's own compounds with the host's elements may form first, which can raise them by several eV.", "B-rich, with Ca from fcc Ca": {"HSE06": 5.46, "r²SCAN+rVV10": 4.92, "rev-vdW-DF2": 4.7}, "N-rich, with Ca from fcc Ca": {"HSE06": 2.79, "r²SCAN+rVV10": 2.24, "rev-vdW-DF2": 2.15}, "notes_on_the_results": {"caution": ["The defect bends or strains the whole cell, so its energies depend on the cell's size, and a substrate would change them."]}}, "charge_with_the_Fermi_level_at_mid_gap": {"HSE06": "-1", "screened hybrid": "-1", "r²SCAN+rVV10": "-1", "rev-vdW-DF2": "-1"}, "charges_stable_within_the_gap": {"HSE06": [1, 0, -1], "screened hybrid": [1, 0, -1]}, "charge_transition_levels": [{"transition": "(+1/0)", "from_the_vacuum_eV": {"HSE06": -6.21, "screened hybrid": -6.29, "r²SCAN+rVV10": -6.08, "rev-vdW-DF2": -6.21, "r²SCAN+rVV10 with spin–orbit coupling": -6.08}, "above_the_valence_band_eV": {"HSE06": 0.36, "screened hybrid": 1.55, "r²SCAN+rVV10": -0.04, "rev-vdW-DF2": -0.24, "r²SCAN+rVV10 with spin–orbit coupling": -0.04}, "below_the_conduction_band_eV": {"HSE06": 5.31, "screened hybrid": 6.17, "r²SCAN+rVV10": 5.25, "rev-vdW-DF2": 4.6, "r²SCAN+rVV10 with spin–orbit coupling": 5.25}}, {"transition": "(0/-1)", "from_the_vacuum_eV": {"HSE06": -4.12, "screened hybrid": -4.13, "r²SCAN+rVV10": -3.96, "rev-vdW-DF2": -4.14, "r²SCAN+rVV10 with spin–orbit coupling": -3.96}, "above_the_valence_band_eV": {"HSE06": 2.45, "screened hybrid": 3.71, "r²SCAN+rVV10": 2.08, "rev-vdW-DF2": 1.83, "r²SCAN+rVV10 with spin–orbit coupling": 2.08}, "below_the_conduction_band_eV": {"HSE06": 3.22, "screened hybrid": 4.01, "r²SCAN+rVV10": 3.12, "rev-vdW-DF2": 2.53, "r²SCAN+rVV10 with spin–orbit coupling": 3.12}}], "agreement_of_the_methods": "HSE06, r²SCAN+rVV10 and rev-vdW-DF2 agree on the sign of the formation energy from the elements, and span 0.76 eV, or 14% of the largest. HSE06, screened hybrid, r²SCAN+rVV10 and rev-vdW-DF2 agree on its charge at mid-gap. From the vacuum, the 4 functionals' (+1/0) levels span 0.21 eV, or 4% of HSE06's gap. From the vacuum, the 4 functionals' (0/-1) levels span 0.18 eV, or 3% of HSE06's gap.", "states": [{"charge": 1, "method": "HSE06", "net_spin_μB": 2, "structure": "One Ca lies 1.85 Å along the normal from a site of B, with 3 N at 2.25 Å. The sheet bends by 0.7 Å across the cell.", "largest_moments_μB": ["N 0.48", "N 0.48", "N 0.48"], "Bader_charges_e": ["Ca +1.59"], "one_electron_levels_in_the_gap_eV": {"HSE06": ["3.70: up, empty, 79% on Ca, 13% on N, 8% on B", "5.05 (×2): up, empty, 63% on Ca, 21% on N, 16% on B", "5.40 (×3): up, empty, 56% on Ca, 22% on N, 22% on B", "1.23 (×2): down, empty, 79% on N, 16% on B", "3.71: down, empty, 79% on Ca, 13% on N, 8% on B", "5.13 (×2): down, empty, 58% on Ca, 23% on N, 18% on B", "5.41 (×3): down, empty, 56% on Ca, 22% on B, 22% on N"], "r²SCAN+rVV10 with spin–orbit coupling": ["0.45 (×2): empty", "3.64 (×2): empty", "4.66 (×4): empty", "4.70 (×2): empty", "4.78 (×2): empty", "4.87 (×2): empty", "5.06 (×2): empty", "5.14 (×2): empty", "5.20: empty"]}, "charge_correction_eV": 1.04, "nearest_atoms": ["Ca -0.01 0.00 -2.47", "N -1.36 -0.79 -0.86", "N 0.00 1.58 -0.87", "N 1.37 -0.79 -0.87", "B -1.26 -2.18 -0.49", "B -2.52 0.00 -0.49", "B 1.27 -2.18 -0.50", "B -1.26 2.19 -0.50", "B 2.53 0.00 -0.51", "B 1.26 2.19 -0.51", "N -2.49 1.44 -0.43", "N 0.00 -2.88 -0.43", "N 2.50 1.44 -0.45"], "next_states_found": [{"higher_by_eV": {"HSE06": 0.2}, "net_spin_μB": 0, "structure": "One Ca lies 1.83 Å along the normal and 0.13 Å sideways from a site of B, with 3 N at 2.17 and 2.30 (×2) Å and 2 B at 3.09 Å. The sheet bends by 0.7 Å across the cell. Its moments are opposed (a broken-symmetry state), so this isn't a true gap between multiplets."}]}, {"charge": 0, "method": "HSE06", "net_spin_μB": 1, "structure": "One Ca lies 1.74 Å along the normal and 0.08 Å sideways from a site of B, with 3 N at 2.14, 2.16 and 2.31 Å and 2 B at 3.03 Å. The sheet bends by 0.9 Å across the cell.", "largest_moments_μB": ["N 0.59", "N 0.09", "N 0.06"], "Bader_charges_e": ["Ca +1.52"], "one_electron_levels_in_the_gap_eV": {"HSE06": ["0.20: up, filled, 87% on N, 12% on B", "0.49: up, filled, 82% on N, 15% on B", "4.37: up, empty, 79% on Ca, 13% on N, 8% on B", "5.60: up, empty, 38% on N, 35% on B, 27% on Ca", "0.14: down, filled, 87% on N, 11% on B", "0.77: down, filled, 80% on N, 16% on B", "2.05: down, empty, 80% on N, 16% on B", "4.37: down, empty, 79% on Ca, 13% on N, 8% on B"], "r²SCAN+rVV10 with spin–orbit coupling": ["0.01: filled", "0.58: filled", "0.74: filled", "1.20: empty", "4.12 (×2): empty", "5.17: empty"]}, "nearest_atoms": ["Ca 0.03 0.02 -2.50", "N -1.43 -0.82 -0.93", "N -0.07 1.58 -1.02", "N 1.37 -0.87 -1.08", "B -1.27 -2.22 -0.59", "B -2.56 0.00 -0.57", "B 1.18 2.16 -0.69", "B 2.48 -0.08 -0.72", "B -1.27 2.20 -0.62", "B 1.28 -2.21 -0.66", "N -0.01 -2.92 -0.56", "N -2.53 1.44 -0.52", "N 2.45 1.40 -0.70"]}, {"charge": -1, "method": "HSE06", "net_spin_μB": 0, "structure": "One Ca lies 1.65 Å along the normal from a site of B, with 3 N at 2.15 Å and 6 B at 3.08 Å. The sheet bends by 1.1 Å across the cell.", "Bader_charges_e": ["Ca +1.48"], "one_electron_levels_in_the_gap_eV": {"HSE06": ["0.08: filled, 78% on N, 15% on B, 8% on Ca", "0.37 (×2): filled, 83% on N, 14% on B", "0.86: filled, 86% on N, 12% on B", "1.48 (×2): filled, 79% on N, 16% on B", "4.82: empty, 75% on Ca, 15% on N, 10% on B"], "r²SCAN+rVV10 with spin–orbit coupling": ["0.29 (×2): filled", "0.41 (×4): filled", "0.86 (×2): filled", "1.56 (×4): filled", "4.48 (×2): empty"]}, "charge_correction_eV": 0.79, "nearest_atoms": ["Ca 0.00 0.00 -2.61", "N -1.45 -0.84 -1.26", "N 0.00 1.68 -1.26", "N 1.46 -0.84 -1.26", "B -1.22 2.21 -0.85", "B -2.53 -0.04 -0.85", "B 1.23 2.21 -0.85", "B -1.30 -2.17 -0.85", "B 1.30 -2.17 -0.86", "B 2.53 -0.04 -0.85", "N -2.50 1.44 -0.80", "N 2.51 1.44 -0.80", "N 0.00 -2.89 -0.81"]}], "run_times": ["r²SCAN+rVV10 single point in our DFT code (50 atoms): 9 s on 4 vCPUs (AMD EPYC).", "r²SCAN+rVV10 rough relaxations of the search, up to eight in turn, in our DFT code, 15 runs (50 atoms): 25 to 3,422 s each on 4 vCPUs (AMD EPYC 9755).", "relaxations with a learned potential, and not DFT (50 atoms): 4 s on one shared H100.", "r²SCAN+rVV10 single point in our DFT code, 6 runs (162 atoms): 28 to 987 s each on 16 vCPUs (AMD EPYC, AMD EPYC 9755).", "r²SCAN+rVV10 relaxation in our DFT code, 8 runs (162 atoms): 191 to 1,105 s each on 16 vCPUs (AMD EPYC 9755, Intel Xeon 6975P-C).", "HSE06 single point in our DFT code (162 atoms): 16 s on one H200.", "HSE06 relaxation in our DFT code, 11 runs (162 atoms): 15 to 77 s each on one H100.", "HSE06 search for a lower electronic state in our DFT code, 4 runs (162 atoms): 29 to 36 s each on one H100.", "r²SCAN+rVV10 search for a lower electronic state in our DFT code, 4 runs (162 atoms): 193 to 901 s each on 16 vCPUs (AMD EPYC 9755, Intel Xeon 6975P-C).", "screened hybrid single point in our DFT code (162 atoms): 33 s on one H200.", "screened hybrid single point with a search for a lower electronic state in our DFT code, 4 runs (162 atoms): 47 to 307 s each on one H100.", "rev-vdW-DF2 single point in our DFT code (162 atoms): 27 s on 16 vCPUs (AMD EPYC).", "rev-vdW-DF2 relaxation with a search for a lower electronic state in our DFT code, 4 runs (162 atoms): 196 to 643 s each on 16 vCPUs (AMD EPYC 9755, Intel Xeon 6975P-C).", "r²SCAN+rVV10 spin–orbit single point in our DFT code (162 atoms): 14 s on one H200.", "r²SCAN+rVV10 spin–orbit single point with a search for a lower electronic state in our DFT code, 4 runs (162 atoms): 24 to 197 s each on one H100."]}